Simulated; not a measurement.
{"material": "amorphous Al₀.₅Hf₀.₅O₁.₅N₀.₁₇ on GaN", "family": "amorphous insulators on GaN and silicon carbide", "design": {"channel": "GaN", "host": "Al", "guest": "Hf", "share": 0.5, "nitrogen": 0.1}, "what": "one periodic stack of amorphous Al₀.₅Hf₀.₅O₁.₅N₀.₁₇ and GaN(0001), with two interfaces", "formula": "Al22Ga120Hf22H18N128O74", "method": "Quenched from the melt with the learned potential PET-MAD, and partly relaxed in r²SCAN with the channel's inner planes held. The barriers use this stack's line-up, HSE06 edges for the channel, and dielectric-dependent PBE0 edges for the vibrating glass. The channel is two mirrored halves, whose backs are capped with hydrogen and face each other across a gap.", "check_against_measurements": {"summary": "Barriers for holes were compared with 18 photoemission values from three groups, mostly of simple oxides on GaN. A change of insulator within one group's values was 0.63 eV off, against 1.03 eV for predicting no change, but among the metal oxides alone it was hardly better than predicting no change. Barriers for electrons failed the same check (1.6 eV off, no better than no change), and oxynitrides, the interface's own dipole and the other properties are unchecked.", "properties": {"barrier for holes": {"bar": "missed, with an error in a change of 0.63 eV, where 0.5 was allowed and predicting no change gives 1.03", "least_change_taken_as_resolved": "0.65 eV"}}, "failed": {"barrier for electrons": "an error in a change of 1.63 eV, against a bar of 0.50 and 1.60 for predicting no change"}}, "known_limit": "Against 12 measured cases on GaN and SiC, ten of this method's conduction edges were within about 0.8 eV, as often high as low. MgO's was about 3 eV too low, and that of an oxide of Al and Ti 1.5 eV too high. So a change in the barrier for electrons between insulators was no better than predicting none.", "caveats": ["By our own rule, a cell is partly crystallised if its cations' strongest Bragg peak is over half a perfect crystal's. Glassy ones have 0.15 to 0.4 of it, and some lie between.", "The hybrid's gaps of these glasses can miss those of real films by about 2 eV either way. Silica's is 9.9 eV against a measured 8.9 (Afanas'ev and Stesmans, 2000), and MgO's barriers on GaN are 2.3 eV for holes and 0.1 for electrons, against a measured 1.2 and 2.8 (Supardan and colleagues, 2019)."], "against_photoemission": "This very pair wasn't compared. In the check's Al₂O₃ on GaN, the insulator's conduction edge over the channel's valence edge is 0.13 eV above the median of 3 series of measurements (whose values span 0.8 eV), and the barrier for holes is within 0.1 eV of the median of 2 series of measurements (whose values span 0.8 eV). In the check's Al₀.₆₄Ti₀.₃₆O₁.₆₈ on GaN, the insulator's conduction edge over the channel's valence edge is 1.55 eV above one group's measured value, and the barrier for holes is 0.66 eV above one group's measured value. In the check's HfO₂ on GaN, the barrier for holes is 0.31 eV above the median of 2 series of measurements (whose values span 1.3 eV). Nitrogen moves the valence edge, and this design may miss by another amount.", "quench_ps": 13.8, "partly_crystallised": false, "strongest_bragg_peak_of_the_cations": 0.217, "barriers_ev": {"electrons": 1.989, "holes": 0.605}, "r2scan_gap_at_one_k_point_ev": 1.079, "largest_force_left_ev_angstrom": 0.047, "structure_from_learned_potential": {"lattice_angstrom": [[9.567, 5.524, 0.0], [-9.567, 5.524, 0.0], [0.0, 0.0, 45.504]], "sites_fractional": [["Ga", 0.9975, 0.4982, 0.6181], ["Ga", 0.1572, 0.8377, 0.6219], ["Ga", 0.9933, 0.9975, 0.614], ["Ga", 0.1711, 0.3361, 0.6176], ["Ga", 0.332, 0.6687, 0.617], ["Ga", 0.3338, 0.1659, 0.61], ["Ga", 0.4997, 0.5009, 0.6154], ["Ga", 0.6632, 0.8326, 0.6148], ["Ga", 0.4991, 0.9993, 0.6189], ["Ga", 0.6708, 0.3325, 0.6184], ["Ga", 0.8337, 0.6687, 0.6192], ["Ga", 0.8351, 0.1659, 0.6102], ["N", 0.1638, 0.6706, 0.6057], ["N", 0.3303, 0.9967, 0.604], ["N", 0.166, 0.1677, 0.6032], ["N", 0.3339, 0.5031, 0.6024], ["N", 0.4952, 0.833, 0.6024], ["N", 0.5016, 0.3326, 0.6022], ["N", 0.6654, 0.6667, 0.6023], ["N", 0.8287, 0.996, 0.5995], ["N", 0.6623, 0.1636, 0.6021], ["N", 0.8357, 0.5022, 0.6027], ["N", 0.9972, 0.8331, 0.6019], ["N", 0.0071, 0.3382, 0.6016], ["Ga", 0.1656, 0.6674, 0.5611], ["Ga", 0.3324, 0.9968, 0.5599], ["Ga", 0.1652, 0.1671, 0.5589], ["Ga", 0.3337, 0.501, 0.5596], ["Ga", 0.4993, 0.8333, 0.5596], ["Ga", 0.5023, 0.3348, 0.5589], ["Ga", 0.6679, 0.6671, 0.5597], ["Ga", 0.8323, 0.9985, 0.5577], ["Ga", 0.6644, 0.1663, 0.5594], ["Ga", 0.8342, 0.501, 0.5602], ["Ga", 0.9994, 0.8317, 0.5599], ["Ga", 0.0022, 0.3359, 0.5591], ["N", 0.0, 0.5, 0.5455], ["N", 0.1667, 0.8333, 0.5455], ["N", 0.0, 0.0, 0.5455], ["N", 0.1667, 0.3333, 0.5455], ["N", 0.3333, 0.6667, 0.5455], ["N", 0.3333, 0.1667, 0.5455], ["N", 0.5, 0.5, 0.5455], ["N", 0.6667, 0.8333, 0.5455], ["N", 0.5, 0.0, 0.5455], ["N", 0.6667, 0.3333, 0.5455], ["N", 0.8333, 0.6667, 0.5455], ["N", 0.8333, 0.1667, 0.5455], ["Ga", 0.0, 0.5, 0.5024], ["Ga", 0.1667, 0.8333, 0.5024], ["Ga", 0.0, 0.0, 0.5024], ["Ga", 0.1667, 0.3333, 0.5024], ["Ga", 0.3333, 0.6667, 0.5024], ["Ga", 0.3333, 0.1667, 0.5024], ["Ga", 0.5, 0.5, 0.5024], ["Ga", 0.6667, 0.8333, 0.5024], ["Ga", 0.5, 0.0, 0.5024], ["Ga", 0.6667, 0.3333, 0.5024], ["Ga", 0.8333, 0.6667, 0.5024], ["Ga", 0.8333, 0.1667, 0.5024], ["N", 0.1667, 0.6667, 0.4884], ["N", 0.3333, 1.0, 0.4884], ["N", 0.1667, 0.1667, 0.4884], ["N", 0.3333, 0.5, 0.4884], ["N", 0.5, 0.8333, 0.4884], ["N", 0.5, 0.3333, 0.4884], ["N", 0.6667, 0.6667, 0.4884], ["N", 0.8333, 1.0, 0.4884], ["N", 0.6667, 0.1667, 0.4884], ["N", 0.8333, 0.5, 0.4884], ["N", 0.0, 0.8333, 0.4884], ["N", 1.0, 0.3333, 0.4884], ["Ga", 0.1667, 0.6667, 0.4454], ["Ga", 0.3333, 1.0, 0.4454], ["Ga", 0.1667, 0.1667, 0.4454], ["Ga", 0.3333, 0.5, 0.4454], ["Ga", 0.5, 0.8333, 0.4454], ["Ga", 0.5, 0.3333, 0.4454], ["Ga", 0.6667, 0.6667, 0.4454], ["Ga", 0.8333, 1.0, 0.4454], ["Ga", 0.6667, 0.1667, 0.4454], ["Ga", 0.8333, 0.5, 0.4454], ["Ga", 0.0, 0.8333, 0.4454], ["Ga", 1.0, 0.3333, 0.4454], ["N", 0.0, 0.5, 0.4313], ["N", 0.1667, 0.8333, 0.4313], ["N", 0.0, 0.0, 0.4313], ["N", 0.1667, 0.3333, 0.4313], ["N", 0.3333, 0.6667, 0.4313], ["N", 0.3333, 0.1667, 0.4313], ["N", 0.5, 0.5, 0.4313], ["N", 0.6667, 0.8333, 0.4313], ["N", 0.5, 0.0, 0.4313], ["N", 0.6667, 0.3333, 0.4313], ["N", 0.8333, 0.6667, 0.4313], ["N", 0.8333, 0.1667, 0.4313], ["Ga", 0.0, 0.5, 0.3883], ["Ga", 0.1667, 0.8333, 0.3883], ["Ga", 0.0, 0.0, 0.3883], ["Ga", 0.1667, 0.3333, 0.3883], ["Ga", 0.3333, 0.6667, 0.3883], ["Ga", 0.3333, 0.1667, 0.3883], ["Ga", 0.5, 0.5, 0.3883], ["Ga", 0.6667, 0.8333, 0.3883], ["Ga", 0.5, 0.0, 0.3883], ["Ga", 0.6667, 0.3333, 0.3883], ["Ga", 0.8333, 0.6667, 0.3883], ["Ga", 0.8333, 0.1667, 0.3883], ["N", 0.1667, 0.6667, 0.3742], ["N", 0.3333, 1.0, 0.3742], ["N", 0.1667, 0.1667, 0.3742], ["N", 0.3333, 0.5, 0.3742], ["N", 0.5, 0.8333, 0.3742], ["N", 0.5, 0.3333, 0.3742], ["N", 0.6667, 0.6667, 0.3742], ["N", 0.8333, 1.0, 0.3742], ["N", 0.6667, 0.1667, 0.3742], ["N", 0.8333, 0.5, 0.3742], ["N", 0.0, 0.8333, 0.3742], ["N", 1.0, 0.3333, 0.3742], ["H", 0.3333, 1.0, 0.3518], ["H", 0.1667, 0.1667, 0.3518], ["H", 0.3333, 0.5, 0.3518], ["H", 0.5, 0.8333, 0.3518], ["H", 0.6667, 0.6667, 0.3518], ["H", 0.6667, 0.1667, 0.3518], ["H", 0.8333, 0.5, 0.3518], ["H", 0.0, 0.8333, 0.3518], ["H", 1.0, 0.3333, 0.3518], ["Ga", 0.0018, 0.4938, 0.0011], ["Ga", 0.1649, 0.8302, 0.9999], ["Ga", 0.9935, 0.9923, 0.0019], ["Ga", 0.1649, 0.3253, 0.0022], ["Ga", 0.3331, 0.66, 0.0001], ["Ga", 0.3336, 0.1636, 0.0011], ["Ga", 0.497, 0.4955, 0.0005], ["Ga", 0.6661, 0.8244, 0.9986], ["Ga", 0.5037, 0.9971, 0.002], ["Ga", 0.6676, 0.3341, 1.0], ["Ga", 0.8335, 0.6658, 0.9983], ["Ga", 0.8282, 0.1591, 0.9991], ["N", 0.1671, 0.6638, 0.0133], ["N", 0.3334, 0.9949, 0.0145], ["N", 0.1638, 0.1589, 0.0147], ["N", 0.3294, 0.494, 0.0153], ["N", 0.5006, 0.8265, 0.0134], ["N", 0.4999, 0.3301, 0.015], ["N", 0.6674, 0.6618, 0.0139], ["N", 0.8273, 0.9928, 0.0145], ["N", 0.6664, 0.1677, 0.0144], ["N", 0.8374, 0.5005, 0.0131], ["N", 0.9994, 0.8284, 0.0143], ["N", 0.9961, 0.3255, 0.0141], ["Ga", 0.1672, 0.6668, 0.0569], ["Ga", 0.3332, 0.9994, 0.0572], ["Ga", 0.1665, 0.1656, 0.0576], ["Ga", 0.3333, 0.4994, 0.0576], ["Ga", 0.5006, 0.832, 0.0569], ["Ga", 0.5003, 0.3332, 0.0573], ["Ga", 0.6673, 0.6666, 0.0567], ["Ga", 0.832, 0.999, 0.0571], ["Ga", 0.6671, 0.1676, 0.0571], ["Ga", 0.8338, 0.5006, 0.0567], ["Ga", 0.9999, 0.8322, 0.0571], ["Ga", 0.999, 0.3318, 0.0572], ["N", 0.0, 0.5, 0.0711], ["N", 0.1667, 0.8333, 0.0711], ["N", 0.0, 0.0, 0.0711], ["N", 0.1667, 0.3333, 0.0711], ["N", 0.3333, 0.6667, 0.0711], ["N", 0.3333, 0.1667, 0.0711], ["N", 0.5, 0.5, 0.0711], ["N", 0.6667, 0.8333, 0.0711], ["N", 0.5, 0.0, 0.0711], ["N", 0.6667, 0.3333, 0.0711], ["N", 0.8333, 0.6667, 0.0711], ["N", 0.8333, 0.1667, 0.0711], ["Ga", 0.0, 0.5, 0.1142], ["Ga", 0.1667, 0.8333, 0.1142], ["Ga", 0.0, 0.0, 0.1142], ["Ga", 0.1667, 0.3333, 0.1142], ["Ga", 0.3333, 0.6667, 0.1142], ["Ga", 0.3333, 0.1667, 0.1142], ["Ga", 0.5, 0.5, 0.1142], ["Ga", 0.6667, 0.8333, 0.1142], ["Ga", 0.5, 0.0, 0.1142], ["Ga", 0.6667, 0.3333, 0.1142], ["Ga", 0.8333, 0.6667, 0.1142], ["Ga", 0.8333, 0.1667, 0.1142], ["N", 0.1667, 0.6667, 0.1282], ["N", 0.3333, 1.0, 0.1282], ["N", 0.1667, 0.1667, 0.1282], ["N", 0.3333, 0.5, 0.1282], ["N", 0.5, 0.8333, 0.1282], ["N", 0.5, 0.3333, 0.1282], ["N", 0.6667, 0.6667, 0.1282], ["N", 0.8333, 1.0, 0.1282], ["N", 0.6667, 0.1667, 0.1282], ["N", 0.8333, 0.5, 0.1282], ["N", 0.0, 0.8333, 0.1282], ["N", 1.0, 0.3333, 0.1282], ["Ga", 0.1667, 0.6667, 0.1712], ["Ga", 0.3333, 1.0, 0.1712], ["Ga", 0.1667, 0.1667, 0.1712], ["Ga", 0.3333, 0.5, 0.1712], ["Ga", 0.5, 0.8333, 0.1712], ["Ga", 0.5, 0.3333, 0.1712], ["Ga", 0.6667, 0.6667, 0.1712], ["Ga", 0.8333, 1.0, 0.1712], ["Ga", 0.6667, 0.1667, 0.1712], ["Ga", 0.8333, 0.5, 0.1712], ["Ga", 0.0, 0.8333, 0.1712], ["Ga", 1.0, 0.3333, 0.1712], ["N", 0.0, 0.5, 0.1853], ["N", 0.1667, 0.8333, 0.1853], ["N", 0.0, 0.0, 0.1853], ["N", 0.1667, 0.3333, 0.1853], ["N", 0.3333, 0.6667, 0.1853], ["N", 0.3333, 0.1667, 0.1853], ["N", 0.5, 0.5, 0.1853], ["N", 0.6667, 0.8333, 0.1853], ["N", 0.5, 0.0, 0.1853], ["N", 0.6667, 0.3333, 0.1853], ["N", 0.8333, 0.6667, 0.1853], ["N", 0.8333, 0.1667, 0.1853], ["Ga", 0.0, 0.5, 0.2283], ["Ga", 0.1667, 0.8333, 0.2283], ["Ga", 0.0, 0.0, 0.2283], ["Ga", 0.1667, 0.3333, 0.2283], ["Ga", 0.3333, 0.6667, 0.2283], ["Ga", 0.3333, 0.1667, 0.2283], ["Ga", 0.5, 0.5, 0.2283], ["Ga", 0.6667, 0.8333, 0.2283], ["Ga", 0.5, 0.0, 0.2283], ["Ga", 0.6667, 0.3333, 0.2283], ["Ga", 0.8333, 0.6667, 0.2283], ["Ga", 0.8333, 0.1667, 0.2283], ["N", 0.1667, 0.6667, 0.2424], ["N", 0.3333, 1.0, 0.2424], ["N", 0.1667, 0.1667, 0.2424], ["N", 0.3333, 0.5, 0.2424], ["N", 0.5, 0.8333, 0.2424], ["N", 0.5, 0.3333, 0.2424], ["N", 0.6667, 0.6667, 0.2424], ["N", 0.8333, 1.0, 0.2424], ["N", 0.6667, 0.1667, 0.2424], ["N", 0.8333, 0.5, 0.2424], ["N", 0.0, 0.8333, 0.2424], ["N", 1.0, 0.3333, 0.2424], ["H", 0.3333, 1.0, 0.2648], ["H", 0.1667, 0.1667, 0.2648], ["H", 0.3333, 0.5, 0.2648], ["H", 0.5, 0.8333, 0.2648], ["H", 0.6667, 0.6667, 0.2648], ["H", 0.6667, 0.1667, 0.2648], ["H", 0.8333, 0.5, 0.2648], ["H", 0.0, 0.8333, 0.2648], ["H", 1.0, 0.3333, 0.2648], ["Hf", 0.2409, 0.1609, 0.7759], ["O", 0.9844, 0.0342, 0.7647], ["Hf", 0.2622, 0.9603, 0.8326], ["N", 0.8118, 0.52, 0.7962], ["O", 0.4325, 0.501, 0.7347], ["O", 0.5917, 0.4674, 0.7032], ["Hf", 0.9685, 0.3268, 0.8344], ["Hf", 0.8809, 0.5274, 0.9352], ["O", 0.5841, 0.5498, 0.7915], ["O", 0.3171, 0.6224, 0.9595], ["O", 0.9186, 0.9596, 0.8598], ["O", 0.6477, 0.8594, 0.6551], ["O", 0.7645, 0.0716, 0.7531], ["O", 0.9765, 0.9838, 0.9613], ["O", 0.855, 0.1987, 0.87], ["Al", 0.164, 0.4701, 0.9458], ["O", 0.5094, 0.2369, 0.9016], ["O", 0.4607, 0.9229, 0.779], ["Hf", 0.806, 0.0051, 0.6776], ["O", 0.2511, 0.4904, 0.9116], ["O", 0.3022, 0.273, 0.9102], ["Al", 0.4745, 0.0949, 0.7723], ["O", 0.5885, 0.673, 0.8562], ["O", 0.3234, 0.6576, 0.6598], ["O", 0.0464, 0.9269, 0.9123], ["O", 0.0341, 0.6677, 0.9115], ["O", 0.7331, 0.3884, 0.7392], ["Al", 0.1749, 0.494, 0.673], ["Hf", 0.4956, 0.8119, 0.8604], ["Hf", 0.6554, 0.9951, 0.7949], ["O", 0.6619, 0.8043, 0.9562], ["Al", 0.6741, 0.6033, 0.8773], ["O", 0.6555, 0.1876, 0.79], ["O", 0.571, 0.4242, 0.8486], ["Hf", 0.6545, 0.9796, 0.934], ["Hf", 0.4638, 0.5226, 0.8265], ["O", 0.1894, 0.8565, 0.9592], ["O", 0.1254, 0.8664, 0.6598], ["Hf", 0.3792, 0.4052, 0.691], ["O", 0.0981, 0.5444, 0.8352], ["O", 0.0158, 0.4831, 0.9585], ["O", 0.2602, 0.605, 0.7711], ["Al", 0.9436, 0.8231, 0.8782], ["Hf", 0.7931, 0.887, 0.7415], ["O", 0.6492, 0.9466, 0.8365], ["N", 0.7033, 0.3519, 0.6587], ["O", 0.7606, 0.689, 0.7498], ["O", 0.4081, 0.1341, 0.8049], ["O", 0.9116, 0.781, 0.8091], ["O", 0.9904, 0.3856, 0.7906], ["O", 0.3351, 0.2159, 0.6986], ["Al", 0.8433, 0.8392, 0.9365], ["O", 0.0528, 0.2014, 0.9064], ["O", 0.6509, 0.8807, 0.7108], ["O", 0.5408, 0.1207, 0.7329], ["O", 0.2153, 0.368, 0.658], ["Hf", 0.9155, 0.4848, 0.7617], ["O", 0.7842, 0.1223, 0.9608], ["Al", 0.2351, 0.6399, 0.8088], ["O", 0.4751, 0.9734, 0.6591], ["Hf", 0.1415, 0.1387, 0.9376], ["Hf", 0.9697, 0.2193, 0.766], ["O", 0.5158, 0.7901, 0.9055], ["O", 0.8877, 0.1376, 0.8084], ["O", 0.9209, 0.3271, 0.7379], ["N", 0.4851, 0.4936, 0.9602], ["O", 0.3149, 0.1492, 0.8591], ["Al", 0.2303, 0.2258, 0.8375], ["O", 0.2273, 0.4756, 0.708], ["Hf", 0.2549, 0.8083, 0.7541], ["O", 0.5412, 0.493, 0.9036], ["O", 0.1472, 0.3103, 0.9608], ["N", 0.2783, 0.0098, 0.7527], ["N", 0.8228, 0.6746, 0.6604], ["O", 0.3193, 0.9636, 0.912], ["O", 0.083, 0.8277, 0.8556], ["O", 0.4928, 0.985, 0.9611], ["O", 0.8345, 0.6426, 0.8604], ["N", 0.3339, 0.1573, 0.9591], ["O", 0.3194, 0.3365, 0.8069], ["Al", 0.7278, 0.2093, 0.7311], ["O", 0.7325, 0.8592, 0.7872], ["Al", 0.73, 0.2438, 0.8827], ["Hf", 0.9297, 0.9682, 0.8139], ["O", 0.8336, 0.3981, 0.8429], ["Al", 0.2727, 0.4864, 0.746], ["Al", 0.1417, 0.8388, 0.9203], ["O", 0.3447, 0.8038, 0.7173], ["Al", 0.4576, 0.0645, 0.8844], ["N", 0.1381, 0.0661, 0.814], ["Al", 0.9645, 0.8448, 0.672], ["Al", 0.6837, 0.5014, 0.6698], ["Hf", 0.5989, 0.4725, 0.7459], ["Al", 0.7678, 0.664, 0.7887], ["O", 0.7905, 0.7313, 0.904], ["O", 0.0072, 0.4552, 0.6605], ["O", 0.8036, 0.3912, 0.9048], ["O", 0.0556, 0.667, 0.7474], ["Hf", 0.4688, 0.8313, 0.6841], ["O", 0.3822, 0.6575, 0.8279], ["O", 0.8137, 0.9721, 0.9139], ["Hf", 0.5002, 0.3401, 0.9391], ["O", 0.597, 0.1906, 0.8551], ["O", 0.7728, 0.169, 0.6969], ["O", 0.1013, 0.2676, 0.8525], ["Hf", 0.6434, 0.3193, 0.8217], ["Al", 0.9086, 0.0829, 0.8844], ["Al", 0.2044, 0.341, 0.8888], ["O", 0.9063, 0.9176, 0.7045], ["O", 0.8568, 0.1719, 0.6498], ["Al", 0.8287, 0.2992, 0.6684], ["O", 0.3422, 0.3965, 0.862], ["N", 0.3854, 0.9153, 0.8574], ["Hf", 0.4636, 0.6121, 0.93], ["O", 0.6792, 0.3741, 0.9595], ["O", 0.6163, 0.0782, 0.9017], ["O", 0.1768, 0.3039, 0.7577], ["O", 0.5109, 0.48, 0.6554], ["O", 0.4479, 0.2742, 0.7558], ["Al", 0.3944, 0.1418, 0.7245], ["Hf", 0.9609, 0.6312, 0.8313], ["Al", 0.3547, 0.006, 0.9494], ["O", 0.1897, 0.7749, 0.8045], ["O", 0.8535, 0.687, 0.9574], ["O", 0.9542, 0.9857, 0.6535], ["Al", 0.4364, 0.3152, 0.8784]]}, "structure_after_r2scan": {"lattice_angstrom": [[9.567, 5.524, 0.0], [-9.567, 5.524, 0.0], [0.0, 0.0, 45.504]], "sites_fractional": [["Ga", 0.9991, 0.4999, 0.6182], ["Ga", 0.1593, 0.8401, 0.6217], ["Ga", 0.995, 0.9996, 0.6142], ["Ga", 0.1728, 0.3383, 0.618], ["Ga", 0.3341, 0.6705, 0.6171], ["Ga", 0.335, 0.1671, 0.6107], ["Ga", 0.5015, 0.5024, 0.6155], ["Ga", 0.6652, 0.8347, 0.6152], ["Ga", 0.5007, 0.0007, 0.6189], ["Ga", 0.6722, 0.3343, 0.6186], ["Ga", 0.8363, 0.6711, 0.6192], ["Ga", 0.8367, 0.1675, 0.6105], ["N", 0.1655, 0.6721, 0.6057], ["N", 0.332, 0.9983, 0.6039], ["N", 0.1676, 0.1698, 0.6033], ["N", 0.3357, 0.5048, 0.6025], ["N", 0.497, 0.8344, 0.6024], ["N", 0.5028, 0.3338, 0.6024], ["N", 0.6671, 0.6687, 0.6024], ["N", 0.8302, 0.9979, 0.5996], ["N", 0.6639, 0.1652, 0.6022], ["N", 0.8375, 0.5037, 0.6026], ["N", 0.9992, 0.8356, 0.6018], ["N", 0.0087, 0.34, 0.6017], ["Ga", 0.1657, 0.6676, 0.5613], ["Ga", 0.3327, 0.9971, 0.56], ["Ga", 0.1655, 0.1674, 0.5592], ["Ga", 0.3339, 0.5012, 0.5597], ["Ga", 0.4995, 0.8335, 0.5598], ["Ga", 0.5024, 0.3348, 0.5592], ["Ga", 0.668, 0.6675, 0.5599], ["Ga", 0.8324, 0.9986, 0.558], ["Ga", 0.6646, 0.1664, 0.5596], ["Ga", 0.8345, 0.5013, 0.5603], ["Ga", 0.9995, 0.832, 0.5599], ["Ga", 0.0025, 0.3362, 0.5592], ["N", 0.0, 0.5, 0.5455], ["N", 0.1667, 0.8333, 0.5455], ["N", 0.0, 0.0, 0.5455], ["N", 0.1667, 0.3333, 0.5455], ["N", 0.3333, 0.6667, 0.5455], ["N", 0.3333, 0.1667, 0.5455], ["N", 0.5, 0.5, 0.5455], ["N", 0.6667, 0.8333, 0.5455], ["N", 0.5, 0.0, 0.5455], ["N", 0.6667, 0.3333, 0.5455], ["N", 0.8333, 0.6667, 0.5455], ["N", 0.8333, 0.1667, 0.5455], ["Ga", 0.0, 0.5, 0.5024], ["Ga", 0.1667, 0.8333, 0.5024], ["Ga", 0.0, 0.0, 0.5024], ["Ga", 0.1667, 0.3333, 0.5024], ["Ga", 0.3333, 0.6667, 0.5024], ["Ga", 0.3333, 0.1667, 0.5024], ["Ga", 0.5, 0.5, 0.5024], ["Ga", 0.6667, 0.8333, 0.5024], ["Ga", 0.5, 0.0, 0.5024], ["Ga", 0.6667, 0.3333, 0.5024], ["Ga", 0.8333, 0.6667, 0.5024], ["Ga", 0.8333, 0.1667, 0.5024], ["N", 0.1667, 0.6667, 0.4884], ["N", 0.3333, 1.0, 0.4884], ["N", 0.1667, 0.1667, 0.4884], ["N", 0.3333, 0.5, 0.4884], ["N", 0.5, 0.8333, 0.4884], ["N", 0.5, 0.3333, 0.4884], ["N", 0.6667, 0.6667, 0.4884], ["N", 0.8333, 1.0, 0.4884], ["N", 0.6667, 0.1667, 0.4884], ["N", 0.8333, 0.5, 0.4884], ["N", 0.0, 0.8333, 0.4884], ["N", 1.0, 0.3333, 0.4884], ["Ga", 0.1667, 0.6667, 0.4454], ["Ga", 0.3333, 1.0, 0.4454], ["Ga", 0.1667, 0.1667, 0.4454], ["Ga", 0.3333, 0.5, 0.4454], ["Ga", 0.5, 0.8333, 0.4454], ["Ga", 0.5, 0.3333, 0.4454], ["Ga", 0.6667, 0.6667, 0.4454], ["Ga", 0.8333, 1.0, 0.4454], ["Ga", 0.6667, 0.1667, 0.4454], ["Ga", 0.8333, 0.5, 0.4454], ["Ga", 0.0, 0.8333, 0.4454], ["Ga", 1.0, 0.3333, 0.4454], ["N", 0.0, 0.5, 0.4313], ["N", 0.1667, 0.8333, 0.4313], ["N", 0.0, 0.0, 0.4313], ["N", 0.1667, 0.3333, 0.4313], ["N", 0.3333, 0.6667, 0.4313], ["N", 0.3333, 0.1667, 0.4313], ["N", 0.5, 0.5, 0.4313], ["N", 0.6667, 0.8333, 0.4313], ["N", 0.5, 0.0, 0.4313], ["N", 0.6667, 0.3333, 0.4313], ["N", 0.8333, 0.6667, 0.4313], ["N", 0.8333, 0.1667, 0.4313], ["Ga", 0.0, 0.5, 0.3883], ["Ga", 0.1667, 0.8333, 0.3883], ["Ga", 0.0, 0.0, 0.3883], ["Ga", 0.1667, 0.3333, 0.3883], ["Ga", 0.3333, 0.6667, 0.3883], ["Ga", 0.3333, 0.1667, 0.3883], ["Ga", 0.5, 0.5, 0.3883], ["Ga", 0.6667, 0.8333, 0.3883], ["Ga", 0.5, 0.0, 0.3883], ["Ga", 0.6667, 0.3333, 0.3883], ["Ga", 0.8333, 0.6667, 0.3883], ["Ga", 0.8333, 0.1667, 0.3883], ["N", 0.1667, 0.6667, 0.3742], ["N", 0.3333, 1.0, 0.3742], ["N", 0.1667, 0.1667, 0.3742], ["N", 0.3333, 0.5, 0.3742], ["N", 0.5, 0.8333, 0.3742], ["N", 0.5, 0.3333, 0.3742], ["N", 0.6667, 0.6667, 0.3742], ["N", 0.8333, 1.0, 0.3742], ["N", 0.6667, 0.1667, 0.3742], ["N", 0.8333, 0.5, 0.3742], ["N", 0.0, 0.8333, 0.3742], ["N", 1.0, 0.3333, 0.3742], ["H", 0.3333, 1.0, 0.3518], ["H", 0.1667, 0.1667, 0.3518], ["H", 0.3333, 0.5, 0.3518], ["H", 0.5, 0.8333, 0.3518], ["H", 0.6667, 0.6667, 0.3518], ["H", 0.6667, 0.1667, 0.3518], ["H", 0.8333, 0.5, 0.3518], ["H", 0.0, 0.8333, 0.3518], ["H", 1.0, 0.3333, 0.3518], ["Ga", 0.002, 0.4965, 0.0009], ["Ga", 0.1665, 0.8336, 0.9995], ["Ga", 0.9947, 0.9952, 0.0012], ["Ga", 0.1654, 0.328, 0.0015], ["Ga", 0.3329, 0.6621, 0.0], ["Ga", 0.3346, 0.1671, 0.0008], ["Ga", 0.4977, 0.4993, 0.0001], ["Ga", 0.6665, 0.8275, 0.999], ["Ga", 0.5047, 0.9996, 0.0024], ["Ga", 0.6689, 0.3373, 0.9999], ["Ga", 0.8338, 0.6685, 0.9988], ["Ga", 0.8297, 0.1627, 0.9991], ["N", 0.1675, 0.6666, 0.0133], ["N", 0.3344, 0.998, 0.0145], ["N", 0.1643, 0.1616, 0.0144], ["N", 0.3295, 0.4963, 0.0153], ["N", 0.5007, 0.8286, 0.0135], ["N", 0.5011, 0.3335, 0.0147], ["N", 0.668, 0.6651, 0.0142], ["N", 0.8288, 0.9958, 0.0143], ["N", 0.6675, 0.1705, 0.0145], ["N", 0.8383, 0.5032, 0.0133], ["N", 0.001, 0.8318, 0.0142], ["N", 0.9973, 0.3287, 0.0141], ["Ga", 0.1671, 0.6671, 0.0567], ["Ga", 0.3332, 0.9998, 0.0571], ["Ga", 0.1664, 0.166, 0.0573], ["Ga", 0.3331, 0.4995, 0.0574], ["Ga", 0.5005, 0.8321, 0.0569], ["Ga", 0.5004, 0.3336, 0.0571], ["Ga", 0.6671, 0.6667, 0.0568], ["Ga", 0.8322, 0.9993, 0.0569], ["Ga", 0.6673, 0.168, 0.0571], ["Ga", 0.8339, 0.5009, 0.0567], ["Ga", 0.0001, 0.8328, 0.0569], ["Ga", 0.9992, 0.3323, 0.057], ["N", 0.0, 0.5, 0.0711], ["N", 0.1667, 0.8333, 0.0711], ["N", 0.0, 0.0, 0.0711], ["N", 0.1667, 0.3333, 0.0711], ["N", 0.3333, 0.6667, 0.0711], ["N", 0.3333, 0.1667, 0.0711], ["N", 0.5, 0.5, 0.0711], ["N", 0.6667, 0.8333, 0.0711], ["N", 0.5, 0.0, 0.0711], ["N", 0.6667, 0.3333, 0.0711], ["N", 0.8333, 0.6667, 0.0711], ["N", 0.8333, 0.1667, 0.0711], ["Ga", 0.0, 0.5, 0.1142], ["Ga", 0.1667, 0.8333, 0.1142], ["Ga", 0.0, 0.0, 0.1142], ["Ga", 0.1667, 0.3333, 0.1142], ["Ga", 0.3333, 0.6667, 0.1142], ["Ga", 0.3333, 0.1667, 0.1142], ["Ga", 0.5, 0.5, 0.1142], ["Ga", 0.6667, 0.8333, 0.1142], ["Ga", 0.5, 0.0, 0.1142], ["Ga", 0.6667, 0.3333, 0.1142], ["Ga", 0.8333, 0.6667, 0.1142], ["Ga", 0.8333, 0.1667, 0.1142], ["N", 0.1667, 0.6667, 0.1282], ["N", 0.3333, 1.0, 0.1282], ["N", 0.1667, 0.1667, 0.1282], ["N", 0.3333, 0.5, 0.1282], ["N", 0.5, 0.8333, 0.1282], ["N", 0.5, 0.3333, 0.1282], ["N", 0.6667, 0.6667, 0.1282], ["N", 0.8333, 1.0, 0.1282], ["N", 0.6667, 0.1667, 0.1282], ["N", 0.8333, 0.5, 0.1282], ["N", 0.0, 0.8333, 0.1282], ["N", 1.0, 0.3333, 0.1282], ["Ga", 0.1667, 0.6667, 0.1712], ["Ga", 0.3333, 1.0, 0.1712], ["Ga", 0.1667, 0.1667, 0.1712], ["Ga", 0.3333, 0.5, 0.1712], ["Ga", 0.5, 0.8333, 0.1712], ["Ga", 0.5, 0.3333, 0.1712], ["Ga", 0.6667, 0.6667, 0.1712], ["Ga", 0.8333, 1.0, 0.1712], ["Ga", 0.6667, 0.1667, 0.1712], ["Ga", 0.8333, 0.5, 0.1712], ["Ga", 0.0, 0.8333, 0.1712], ["Ga", 1.0, 0.3333, 0.1712], ["N", 0.0, 0.5, 0.1853], ["N", 0.1667, 0.8333, 0.1853], ["N", 0.0, 0.0, 0.1853], ["N", 0.1667, 0.3333, 0.1853], ["N", 0.3333, 0.6667, 0.1853], ["N", 0.3333, 0.1667, 0.1853], ["N", 0.5, 0.5, 0.1853], ["N", 0.6667, 0.8333, 0.1853], ["N", 0.5, 0.0, 0.1853], ["N", 0.6667, 0.3333, 0.1853], ["N", 0.8333, 0.6667, 0.1853], ["N", 0.8333, 0.1667, 0.1853], ["Ga", 0.0, 0.5, 0.2283], ["Ga", 0.1667, 0.8333, 0.2283], ["Ga", 0.0, 0.0, 0.2283], ["Ga", 0.1667, 0.3333, 0.2283], ["Ga", 0.3333, 0.6667, 0.2283], ["Ga", 0.3333, 0.1667, 0.2283], ["Ga", 0.5, 0.5, 0.2283], ["Ga", 0.6667, 0.8333, 0.2283], ["Ga", 0.5, 0.0, 0.2283], ["Ga", 0.6667, 0.3333, 0.2283], ["Ga", 0.8333, 0.6667, 0.2283], ["Ga", 0.8333, 0.1667, 0.2283], ["N", 0.1667, 0.6667, 0.2424], ["N", 0.3333, 1.0, 0.2424], ["N", 0.1667, 0.1667, 0.2424], ["N", 0.3333, 0.5, 0.2424], ["N", 0.5, 0.8333, 0.2424], ["N", 0.5, 0.3333, 0.2424], ["N", 0.6667, 0.6667, 0.2424], ["N", 0.8333, 1.0, 0.2424], ["N", 0.6667, 0.1667, 0.2424], ["N", 0.8333, 0.5, 0.2424], ["N", 0.0, 0.8333, 0.2424], ["N", 1.0, 0.3333, 0.2424], ["H", 0.3333, 1.0, 0.2648], ["H", 0.1667, 0.1667, 0.2648], ["H", 0.3333, 0.5, 0.2648], ["H", 0.5, 0.8333, 0.2648], ["H", 0.6667, 0.6667, 0.2648], ["H", 0.6667, 0.1667, 0.2648], ["H", 0.8333, 0.5, 0.2648], ["H", 0.0, 0.8333, 0.2648], ["H", 1.0, 0.3333, 0.2648], ["Hf", 0.2482, 0.1733, 0.7758], ["O", 0.9931, 0.0456, 0.7645], ["Hf", 0.2703, 0.9714, 0.8327], ["N", 0.8176, 0.5292, 0.7969], ["O", 0.4414, 0.5139, 0.735], ["O", 0.5986, 0.4786, 0.7034], ["Hf", 0.9753, 0.338, 0.8345], ["Hf", 0.8847, 0.5389, 0.9352], ["O", 0.5921, 0.562, 0.792], ["O", 0.3148, 0.6257, 0.9596], ["O", 0.9253, 0.9695, 0.8602], ["O", 0.6516, 0.8639, 0.6552], ["O", 0.7724, 0.0811, 0.7534], ["O", 0.9778, 0.9861, 0.9606], ["O", 0.8624, 0.2094, 0.8703], ["Al", 0.1623, 0.4726, 0.9457], ["O", 0.515, 0.249, 0.9017], ["O", 0.4695, 0.9337, 0.7794], ["Hf", 0.8098, 0.0097, 0.6781], ["O", 0.2485, 0.4967, 0.9113], ["O", 0.3077, 0.2849, 0.9103], ["Al", 0.4839, 0.1053, 0.7727], ["O", 0.5966, 0.6852, 0.857], ["O", 0.3281, 0.6621, 0.6597], ["O", 0.0694, 0.9474, 0.9105], ["O", 0.0392, 0.679, 0.9118], ["O", 0.7409, 0.4, 0.7393], ["Al", 0.1797, 0.4991, 0.6734], ["Hf", 0.5018, 0.8229, 0.8607], ["Hf", 0.664, 0.0058, 0.7955], ["O", 0.6636, 0.8123, 0.9567], ["Al", 0.6827, 0.6175, 0.8783], ["O", 0.6656, 0.1985, 0.7899], ["O", 0.5772, 0.4353, 0.8487], ["Hf", 0.657, 0.9907, 0.9339], ["Hf", 0.4721, 0.5349, 0.827], ["O", 0.1947, 0.8643, 0.9589], ["O", 0.1297, 0.8746, 0.6593], ["Hf", 0.3869, 0.4161, 0.6916], ["O", 0.1042, 0.5559, 0.8349], ["O", 0.0156, 0.4889, 0.9584], ["O", 0.2688, 0.6152, 0.7718], ["Al", 0.9544, 0.8361, 0.8787], ["Hf", 0.8027, 0.8972, 0.742], ["O", 0.6566, 0.957, 0.8371], ["N", 0.7069, 0.3558, 0.6587], ["O", 0.7698, 0.6998, 0.7503], ["O", 0.4209, 0.1485, 0.8053], ["O", 0.9208, 0.7919, 0.8094], ["O", 0.9965, 0.3955, 0.7908], ["O", 0.3417, 0.227, 0.6994], ["Al", 0.8341, 0.8426, 0.9383], ["O", 0.0571, 0.2062, 0.9057], ["O", 0.6577, 0.8874, 0.711], ["O", 0.5493, 0.1325, 0.7334], ["O", 0.2192, 0.3735, 0.6581], ["Hf", 0.9218, 0.4948, 0.7622], ["O", 0.7896, 0.1314, 0.9606], ["Al", 0.2434, 0.6524, 0.8093], ["O", 0.4783, 0.976, 0.6591], ["Hf", 0.1441, 0.1396, 0.9361], ["Hf", 0.9774, 0.2303, 0.7663], ["O", 0.5179, 0.799, 0.9062], ["O", 0.8951, 0.1477, 0.8087], ["O", 0.9286, 0.3373, 0.7381], ["N", 0.486, 0.5017, 0.9599], ["O", 0.3235, 0.1621, 0.8591], ["Al", 0.239, 0.2378, 0.8374], ["O", 0.2349, 0.4851, 0.7084], ["Hf", 0.2626, 0.8198, 0.7547], ["O", 0.5476, 0.5057, 0.9039], ["O", 0.1479, 0.3142, 0.9604], ["N", 0.2876, 0.0214, 0.7532], ["N", 0.828, 0.6788, 0.6601], ["O", 0.332, 0.9724, 0.9123], ["O", 0.0909, 0.8383, 0.8557], ["O", 0.4968, 0.9896, 0.9616], ["O", 0.8407, 0.6551, 0.8609], ["N", 0.338, 0.1639, 0.9589], ["O", 0.3306, 0.349, 0.807], ["Al", 0.7358, 0.2184, 0.7318], ["O", 0.7421, 0.8701, 0.7876], ["Al", 0.7407, 0.2608, 0.8815], ["Hf", 0.938, 0.9789, 0.8144], ["O", 0.8377, 0.4053, 0.8437], ["Al", 0.2815, 0.4982, 0.7464], ["Al", 0.1537, 0.8496, 0.9195], ["O", 0.3514, 0.8108, 0.7178], ["Al", 0.4673, 0.0785, 0.8842], ["N", 0.1467, 0.0788, 0.8138], ["Al", 0.968, 0.8498, 0.6723], ["Al", 0.6882, 0.5062, 0.67], ["Hf", 0.6077, 0.4849, 0.7462], ["Al", 0.7757, 0.6753, 0.7893], ["O", 0.803, 0.745, 0.9049], ["O", 0.0113, 0.4586, 0.6605], ["O", 0.807, 0.4057, 0.9046], ["O", 0.0632, 0.6771, 0.7483], ["Hf", 0.4735, 0.8361, 0.6845], ["O", 0.3896, 0.6699, 0.8286], ["O", 0.815, 0.9791, 0.9141], ["Hf", 0.5037, 0.3484, 0.9392], ["O", 0.6032, 0.2013, 0.855], ["O", 0.7792, 0.176, 0.6975], ["O", 0.1094, 0.2803, 0.852], ["Hf", 0.6458, 0.328, 0.8215], ["Al", 0.9092, 0.0892, 0.8846], ["Al", 0.2079, 0.3488, 0.8886], ["O", 0.9125, 0.9221, 0.7047], ["O", 0.8573, 0.1747, 0.6499], ["Al", 0.8324, 0.3034, 0.6689], ["O", 0.3486, 0.4087, 0.8623], ["N", 0.3944, 0.928, 0.8575], ["Hf", 0.4603, 0.6178, 0.9297], ["O", 0.6812, 0.3803, 0.9598], ["O", 0.6272, 0.0947, 0.9019], ["O", 0.1848, 0.3161, 0.7578], ["O", 0.5154, 0.4836, 0.6553], ["O", 0.4567, 0.2865, 0.756], ["Al", 0.4034, 0.1546, 0.7252], ["Hf", 0.9656, 0.6408, 0.8321], ["Al", 0.3609, 0.0134, 0.9496], ["O", 0.2024, 0.7897, 0.8044], ["O", 0.8502, 0.6912, 0.958], ["O", 0.9554, 0.9889, 0.6534], ["Al", 0.4434, 0.3281, 0.8785]]}, "definitions": "The barrier for holes is the channel's valence edge less the insulator's, and that for electrons is the insulator's conduction edge less the channel's. By our own rule, the glass's valence edge passes over one filled level for every 20 anions, which in oxides usually puts it 0.2 to 0.7 eV under the highest, and with nitrogen can put it further. Its conduction edge passes over up to as many empty levels that are spread over fewer than ten atoms.", "run_times": ["r²SCAN and HSE06 on the channel's crystal (4 atoms): 11 s on 16 vCPUs (Intel Xeon).", "melt, quench and vibrations of the glass with PET-MAD, 6 runs (112 atoms): 1,191 to 1,265 s each on 4 vCPUs (Intel Xeon).", "r²SCAN relaxation of the glass in the DFT code, 6 runs (112 atoms): 150 to 450 s each on 16 vCPUs (AMD EPYC).", "levels of the glass in the DFT code, once with HSE06 and twice with dielectric-dependent PBE0, 6 runs (112 atoms): 351 to 1,227 s each on 16 vCPUs (AMD EPYC, Intel Xeon).", "melt and quench of the insulator on the channel with PET-MAD, 10 runs (294 atoms): 989 to 1,937 s each on 16 vCPUs (AMD EPYC, Intel Xeon).", "r²SCAN relaxation of the stack in the DFT code, 10 runs (384 atoms): 434 to 1,218 s each on 16 vCPUs (AMD EPYC, Intel Xeon)."]}